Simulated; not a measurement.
{"formula": "GaGe2Si", "space_group": "I-42d", "property": "optical response and colour of a metal", "method": {"name": "r²SCAN", "program": "dft", "known_error": "In our tests on 21 metals, its reflectance near 633 nm missed the measured one by 4 percentage points in the median, but by 19 to 28 in copper, TiN and AuAl₂, and in an earlier test by 38 in VN."}, "notes": ["The spectrum is that of independent particles, without local fields or spin–orbit coupling. The free electrons' damping isn't calculated, but taken as 0.1 eV. The transitions between bands are smeared by 0.1 eV, and their lifetimes, which would smooth peaks and dips, are left out.", "A reflectance is a flat surface's at normal incidence, and the colour is that of its mirror reflection in daylight. They and ε are means over polarisations. The film is free-standing and has that mean ε, and the sunlight is AM1.5G. The sphere is far smaller than the wavelength, and a value for a range is a mean over photon energy. The dip is the lowest clear local minimum from 390 to 750 nm, and its place is only rough.", "The lowest plasmon is taken as the first energy at which ε₁ rises through zero with an ε₂ under 2, or under 5 if that zero is sharp. The strongest peak of energy loss can lie far higher. Over 8 eV ε₁ often grazes zero, so the plasmon can be many eV wide, and another zero could have counted. Its energy hasn't been tested against measurement."], "structure": {"cell": {"a": 5.647, "c": 11.159}, "sites": [["Ga", "4a", 0, 0, 0], ["Ge", "8d", 0.2598, 0.25, 0.125], ["Si", "4b", 0, 0, 0.5]], "relaxed_in": "r²SCAN", "starting_structure": "a calculated one from the Alexandria database"}, "values": {"unscreened_plasma_energy_of_free_electrons_eV": 4.7, "least_unscreened_plasma_energy_over_polarisations_eV": 4.53, "polarisation_of_plasmon_and_onset": "none, as they are those of the mean ε", "lowest_plasmon_eV": 15.96, "interband_onset_eV": null, "reflectance_percent": {"450 nm": 30, "550 nm": 19, "633 nm": 22, "650 nm": 27}, "permittivity_at_633_nm": {"ε1": 0.63, "ε2": 3.3}, "dip_in_reflectance": {"wavelength_nm": 590, "reflectance_percent": 15}, "interband_ε2": {"0.5 eV": 19, "0.75 eV": 21, "1 eV": 19, "1.25 eV": 11, "1.5 eV": 5.9, "2 eV": 2.8, "3 eV": 6.6, "5 eV": 12}, "colour_CIELAB": {"L*": 52, "a*": 2, "b*": -17, "C*": 17}, "sunlight_absorbed_by_an_opaque_piece_percent": 50, "daylight_through_a_10_nm_film_percent": 70, "width_of_hyperbolic_range_eV": 0.0, "absorption_of_a_small_sphere_in_water_um2_per_um3": {"400 to 700 nm": 13, "700 to 1350 nm": 14}, "mean_interband_ε2_from_800_to_2500_nm": 15}, "ground_state": {"method": "r²SCAN", "program": "dft", "energy_above_hull_meV_per_atom": 103, "magnetic_order": "none"}, "notes_on_the_results": {"notes": ["The free electrons' plasma energy is 4.70 eV (4.5 across c and 5.0 along c). The mean ε₁ first rises through zero at 1.92 eV, but with an ε₂ of 3.6 that is too damped to count as a plasmon. With such a loss a zero counts only if its width is under a fifth of its energy, and this one's width is 0.50 eV. The lowest zero that is sharp, or has little loss, is the plasmon at 15.96 eV.", "Up to 8 eV, the mean ε₂ of the transitions between bands has a local peak of 27 at 3.9 eV. It is already over 1 at 0.3 eV, the lowest energy that is looked at, so no onset is given. A clear window, in which it stays under 1 just above the plasmon, is looked for only where the plasmon lies under 5 eV.", "At 633 nm, depending on the polarisation, it reflects 20% across c and 26% along c, a contrast of 6 points.", "Between 0.5 and 5 eV, a small sphere of it in water absorbs with its most prominent peak at 1.77 eV, where its cross-section for each volume is 38 μm² per μm³ and ε is −2.7 + 4.6i for the polarisation that absorbs most. The sphere's plasmon needs ε₁ near −3.5 and a small ε₂.", "From 1.90 eV to 1.96 eV, ε₁ is negative for one polarisation and positive for another. But to count as hyperbolic it has to be larger in size than ε₂ in both, and no such range is 0.05 eV wide. Within that stretch it comes nearest at 1.93 eV, where ε is 0.53 + 3.5i across c and −0.42 + 3.6i along c."]}, "run_times": {"this_property": ["r²SCAN single point with independent-particle optics (8 atoms, 392 k-points, 196-point k-mesh for the optics, 97 bands, k·p interpolation between the k-points): 47 s on 4 vCPUs (AMD EPYC)."]}}